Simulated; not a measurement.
{"formula": "SrBeI4", "space_group": "P2_1/m", "property": "electric field gradients and quadrupole couplings", "method": {"name": "r²SCAN+rVV10", "program": "dft", "known_error": "In our tests on 74 crystals, 83 quadrupole couplings of various elements lay typically 10% from the measured ones, and within 25% four times in five, though small ones can be far off."}, "notes": ["The gradients are for atoms at rest. Vzz is the tensor's principal value of largest size. A coupling is the size of eQVzz/h, for the isotope's tabulated quadrupole moment Q (Stone, IAEA, INDC(NDS)-0833, 2021). A site's number counts its element's sites in the structure's order.", "Spin–orbit coupling is left out, which can move the gradients at and beside I. In our tests it moved some heavy elements' by next to nothing, and Bi's in Bi₂Se₃ by over half.", "The remaining notes are on the crystal's structure and ground state.", "The gap of a halide in r²SCAN+rVV10 is typically 25 to 35% too narrow, by our tests.", "With spin–orbit coupling a gap in r²SCAN+rVV10 is usually too narrow, so it needn't be nearer the real one than the gap without."], "caution": "Some of these results are doubtful; see the notes after them.", "values": {"sites": {"Sr": {"Vzz_1e21_V_per_m2": 3.51, "asymmetry": 0.87, "isotope": "87Sr", "quadrupole_coupling_size_MHz": 25.9, "highest_NQR_line_MHz": 4.04}, "Be": {"Vzz_1e21_V_per_m2": -0.165, "asymmetry": 0.2, "isotope": "9Be", "quadrupole_coupling_size_MHz": 0.211, "highest_NQR_line_MHz": 0.106}, "I1": {"Vzz_1e21_V_per_m2": 30.7, "asymmetry": 0.59, "Vzz_axis": "towards a neighbouring Be", "isotope": "127I", "quadrupole_coupling_size_MHz": 511, "highest_NQR_line_MHz": 145}, "I2": {"Vzz_1e21_V_per_m2": 22.1, "asymmetry": 0.19, "Vzz_axis": "towards a neighbouring Be", "isotope": "127I", "quadrupole_coupling_size_MHz": 368, "highest_NQR_line_MHz": 110}, "I3": {"Vzz_1e21_V_per_m2": 21.8, "asymmetry": 0.16, "Vzz_axis": "towards a neighbouring Be", "isotope": "127I", "quadrupole_coupling_size_MHz": 362, "highest_NQR_line_MHz": 108}}}, "structure": {"cell": {"a": 7.394, "b": 7.801, "c": 8.002, "beta": 91.34}, "sites": [["Sr", "2e", 0.2059, 0.25, 0.4384], ["Be", "2e", 0.7024, 0.25, 0.2947], ["I", "2e", 0.4474, 0.25, 0.1096], ["I", "2e", 0.6242, 0.25, 0.5903], ["I", "4f", 0.1023, 0.5038, 0.7581]], "relaxed_in": "r²SCAN+rVV10", "starting_structure": "a calculated one from the Alexandria database"}, "ground_state": {"method": "r²SCAN+rVV10", "program": "dft", "energy_above_hull_meV_per_atom": 9, "magnetic_order": "none"}, "notes_on_the_results": {"notes": ["By Löwdin's projections, I1's p orbital along the axis of Vzz holds 1.57 electrons, and the two across it 1.83 each on average; I2's p orbital along the axis of Vzz holds 1.60 electrons, and the two across it 1.81 each on average; I3's p orbital along the axis of Vzz holds 1.59 electrons, and the two across it 1.81 each on average. These counts move charge from anions to cations, so they compare only between sites with like neighbours, and to about 0.03 electron. In our tests such counts followed large changes of a gradient, but not always those of about 10%.", "Where the asymmetry is near 1, Vzz's sign and axis say little."]}, "run_times": {"this_property": ["r²SCAN+rVV10 single point with electric field gradients (12 atoms, 90 k-points): 13 s on 16 vCPUs (Intel Xeon).", "r²SCAN+rVV10 single point (12 atoms, 90 k-points): 21 s on 16 vCPUs (Intel Xeon).", "Together these used 9.1 vCPU-minutes."]}}